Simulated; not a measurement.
{"formula": "LaTi6O12", "space_group": "Cm", "property": "band gap and magnetic moments under pressure", "method": {"name": "r²SCAN+U (U = 1.4 eV on Ti), from cells of slightly less and more volume with the shape and atoms relaxed, at 0 K", "program": "dft", "known_error": "In our tests of r²SCAN on nine mostly stiff crystals without moments, the gap's dE/d ln V was on average 1.0 eV from the measured one and its dE/dP 7 meV per GPa, though a soft crystal's error per GPa can be many times that, and those tests say nothing of a magnet's slopes."}, "notes": ["The remaining notes are on the crystal's structure and ground state.", "r²SCAN+U can choose the wrong magnetic order, or give one to a crystal that really has none.", "A U can give moments to a compound with one d electron that really has none, as it does the metal SrVO₃, and VO₂, whose ions really pair.", "With a U, an order of the d orbitals can distort a crystal far more than it really does."], "caution": "Some of these results are doubtful; see the notes after them.", "values": {"gap_slope_with_pressure_meV_per_GPa": null, "gap_slope_with_log_volume_eV": null, "least_direct_gap_slope_with_log_volume_eV": null, "log_moment_slope_with_log_volume": null, "hydrostatic_bulk_modulus_GPa": null}, "structure": {"cell": {"a": 13.691, "b": 9.012, "c": 9.476, "beta": 130.76}, "sites": [["La", "4b", 0, 0.2352, 0], ["Ti", "2a", 0.1593, 0, 0.8387], ["Ti", "2a", 0.3625, 0, 0.5547], ["Ti", "2a", 0.6489, 0, 0.4782], ["Ti", "2a", 0.8312, 0, 0.1953], ["Ti", "4b", 0.1368, 0.1587, 0.4803], ["Ti", "4b", 0.1611, 0.3306, 0.8273], ["Ti", "4b", 0.342, 0.1671, 0.2064], ["Ti", "4b", 0.3507, 0.3356, 0.5455], ["O", "2a", 0.1349, 0, 0.6169], ["O", "2a", 0.1689, 0, 0.3689], ["O", "2a", 0.209, 0, 0.0878], ["O", "2a", 0.4537, 0, 0.2747], ["O", "2a", 0.5453, 0, 0.7635], ["O", "2a", 0.7876, 0, 0.9486], ["O", "2a", 0.8448, 0, 0.6884], ["O", "2a", 0.8634, 0, 0.4255], ["O", "4b", 0.0397, 0.1774, 0.7705], ["O", "4b", 0.135, 0.3347, 0.6096], ["O", "4b", 0.1552, 0.3273, 0.3499], ["O", "4b", 0.2005, 0.3234, 0.0822], ["O", "4b", 0.2954, 0.1777, 0.9496], ["O", "4b", 0.3351, 0.1761, 0.6762], ["O", "4b", 0.3649, 0.1735, 0.4197], ["O", "4b", 0.4574, 0.3293, 0.2674]], "relaxed_in": "r²SCAN+U (U = 1.4 eV on Ti)", "starting_structure": "a calculated one from the Materials Project"}, "ground_state": {"method": "r²SCAN+U", "program": "dft", "energy_above_hull_meV_per_atom": 62, "band_gap_eV": 0.6, "magnetic_order": "ferromagnetic", "kind_of_order_is_decided_in_this_method": false}, "notes_on_the_results": {"notes": ["Under pressure the cell's shape doesn't follow smoothly, so the numbers that follow may be far off, and don't count as results. With 2% less and more volume (steps of 0.02 in ln V), and the shape and atoms relaxed, in the same magnetic order, the pressure changes by +2.60 and −1.60 GPa, which is a bulk modulus of 105 GPa. Each 1% of volume changes a by 0.55%, b by 0.25% and c by 0.67%, and the angles too. The r²SCAN+U gap changes by −39 meV when squeezed and by +34 meV when stretched, so dE/d ln V is 1.83 eV and dE/dP is −17.5 meV per GPa. The least direct gap is given no slope, since the cell folds the bands of a smaller one. The integral of the spin density's size, which is 0.18 μB per atom, changes by −0.29% when squeezed and by +0.23% when stretched, so d ln m/d ln V is 0.13. The net moment doesn't change.", "Its elastic constants didn't settle whether the structure is mechanically stable, and these results are for it with its symmetry kept.", "The remaining notes are on the crystal's structure and ground state.", "The crystal's relaxation began in space group C2/m with 38 atoms in the primitive cell, and didn't keep that symmetry.", "Learned potentials relaxed some other structures of this formula and put them higher, and DFT didn't calculate them, so one may still be lower.", "The magnetic order is undecided, since the lowest states are too close to rank with confidence.", "The gap depends on the order: in r²SCAN+U and on the same k-points, another state, with opposed spins and no net moment, has a gap that is 0.05 eV wider."]}, "run_times": {"this_property": ["r²SCAN+U relaxation in a fixed cell, 9 runs (38 atoms, 105 k-points, spin-polarised): from 3.3 min (5 steps) to 12 min (9 steps) on 16 vCPUs, summing to 57 min.", "r²SCAN+U single point with band energies, 3 runs (38 atoms, 105 k-points, bands at 56 k-points, spin-polarised): 79 s to 2.1 min each on 16 vCPUs (AMD EPYC), summing to 5.1 min.", "Together these used 17 vCPU-hours."]}}